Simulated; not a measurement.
{"formula": "RbCuZrS3", "space_group": "Cmcm", "property": "relaxed structure and ground state", "method": {"name": "RPBE", "program": "dft", "in_general": "The crystal is relaxed with density functional theory in a plane-wave PAW code, using RPBE, a GGA functional, with spin. DFT starts from a learned potential's guess (PET-MAD or PET-OMat) where that lies near the starting structure, and from the starting structure too where the guess goes far. A few collinear magnetic orders are tried wherever a moment survives, and the relaxation keeps the starting symmetry unless such an order lowers it. All this is at 0 K, for perfectly ordered crystals, without zero-point energy, spin–orbit coupling, a Hubbard U or long-range dispersion forces."}, "structure": {"cell": {"a": 3.829, "b": 15.378, "c": 9.954}, "sites": [["Rb", "4c", 0, 0.2561, 0.25], ["Cu", "4c", 0, 0.5319, 0.25], ["Zr", "4a", 0, 0, 0], ["S", "4c", 0, 0.9417, 0.25], ["S", "8f", 0, 0.3886, 0.5527]], "relaxed_in": "RPBE", "starting_structure": "a calculated one from the Alexandria database", "before_relaxation": {"space_group": "Cmcm", "cell": {"a": 3.785, "b": 14.941, "c": 9.861}, "sites": [["Rb", "4c", 0, 0.2562, 0.25], ["Cu", "4c", 0, 0.5328, 0.25], ["Zr", "4a", 0, 0, 0], ["S", "4c", 0, 0.94, 0.25], ["S", "8f", 0, 0.385, 0.5535]]}}, "values": {"volume_Å3_per_atom": 24.42, "density_g_per_cm3": 3.81, "formation_energy_eV_per_atom": -1.222, "band_gap_eV": 0.69, "least_direct_gap_eV": 0.69, "magnetic_order": "none"}, "notes_on_the_results": {"notes": ["Relaxed RbCuZrS₃: space group Cmcm, 12 atoms in the primitive cell, 24.42 Å³ per atom, 3.81 g/cm³", "Neighbours: Rb has 8 S (2 at 3.44, 4 at 3.53 and 2 at 3.64 Å). Cu has 4 S (2 at 2.31 and 2 at 2.36 Å) and 4 Zr at 3.18 Å [CuS₄ tetrahedron, angles 108 to 116°]. Zr has 6 S (4 at 2.62 and 2 at 2.64 Å) and 4 Cu at 3.18 Å [ZrS₆ octahedron, angles 86 to 94°]. S1 has 2 Cu at 2.36 Å (108° apart), 2 Zr at 2.64 Å and 2 Rb at 3.44 Å. S2 has 1 Cu at 2.31 Å, 2 Zr at 2.62 Å and 3 Rb (2 at 3.53 and 1 at 3.64 Å). The shortest Rb–Rb distance is 3.83 Å, Cu–Cu 3.83 Å, Zr–Zr 3.83 Å and Rb–Cu 3.94 Å.", "Formation energy: −1.222 eV per atom, from bcc Rb (space group Im-3m), fcc Cu (space group Fm-3m), hcp Zr (space group P6_3/mmc) and orthorhombic S₈ (space group Fddd).", "Magnetism: no moments survive from a start with parallel spins.", "Band gap (RPBE): 0.69 eV, direct, at Γ."]}, "run_times": {"this_calculation": ["The learned potential PET-MAD, first guess at the structure, which DFT may not use (12 atoms): 14 s on 4 vCPUs (Intel Xeon).", "RPBE single point, 3 runs (12 atoms): from 8 s (48 k-points, spin-polarised) to 10 s (160 k-points) on 4 vCPUs (AMD EPYC), summing to 26 s.", "RPBE relaxation (12 atoms, 80 k-points, 6 steps): 14 s on 4 vCPUs (AMD EPYC).", "RPBE single point with band energies, 2 runs (12 atoms, 80 k-points): 6 s (bands at 4 k-points) and 13 s (bands at 99 k-points) on 4 vCPUs (AMD EPYC).", "Together these used 4.9 vCPU-minutes."]}}